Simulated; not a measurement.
{"formula": "Ca3Ni8Cu", "space_group": "R-3m", "property": "a calculation that gave no result", "of": {"calculation": "a search for hops in a learned potential", "settings": {"ion": "Ni", "by": "vacancy"}}, "method": {"name": "a search for hops in a learned potential, for the crystal as relaxed in r²SCAN", "program": "UPET 0.3.1, and the DFT code"}, "notes": ["The remaining notes are on the crystal's structure and ground state.", "r²SCAN can give a metal moments that are too large, or that the real one lacks, and can choose the wrong order."], "caution": "The crystal's structure or ground state is in some doubt; see the notes after the results.", "structure": {"cell": {"a": 4.971, "c": 24.142}, "sites": [["Ca", "3a", 0, 0, 0], ["Ca", "6c", 0, 0, 0.1386], ["Ni", "6c", 0, 0, 0.3323], ["Ni", "18h", 0.1672, 0.8328, 0.2537], ["Cu", "3b", 0, 0, 0.5]], "relaxed_in": "r²SCAN", "starting_structure": "a calculated one from the Open Quantum Materials Database"}, "ground_state": {"method": "r²SCAN", "program": "dft", "energy_above_hull_meV_per_atom": 3, "magnetic_order": "ferromagnetic", "kind_of_order_is_decided_in_this_method": false}, "notes_on_the_results": {"notes": ["No barrier is given for Ni by vacancies in all three directions, since the lowest path that was found between Ni's own sites needs a hop of 5.08 Å, while Cu's lie 2.54 Å from them, so that a cycle of jumps through those, which isn't tried, may be lower. So DFT had no sound path to calculate. The search ran in the learned potential PET-OMat, in a supercell of 48 atoms that repeats every 9.9 Å, with the crystal's lattice held. The vacancy and its saddles were then relaxed again in a cell of 288 atoms (17.1 Å), whose energies are given. The vacancy is lowest at Ni1. It is 0.49 eV higher at Ni2. Energies are counted from the vacancy's lowest form. The vacancy's lowest hops are one from Ni1 to Ni2, of 2.38 Å along ⟨−2 2 1⟩, with its saddle at 0.92 eV; one from Ni1 to Ni2, of 2.42 Å along ⟨2 −2 1⟩, at 1.05 eV; one from Ni2 to Ni2, of 2.48 Å along a, at 1.67 eV; one from Ni2 to Ni2, of 2.49 Å along a, at 1.85 eV; one from Ni1 to Ni1, of 2.87 Å along ⟨1 −1 0⟩, at 1.93 eV. Of 17 candidate hops, 16 were followed to a saddle. The search dropped 1 of the 17 beforehand, for lying over about 5 eV halfway or for sliding to another resting place. As the potential relaxes them, without DFT, the hops that it followed to a saddle cross the crystal in all three directions at 4.67 eV, which fails a check and may be far off. That figure doesn't count as a value. Every barrier, place, length and energy here, but the perfect crystal's, comes from structures that the learned potential relaxed and DFT didn't. For such a defect a potential can be much farther from DFT than for a simple ion in a salt. In the supercell the potential has 1.02 eV for the saddle that limits its own easiest path, and on the same structures, with no atom moved, a second potential, MACE-MPA-0, has 0.99 eV.", "The remaining notes are on the crystal's structure and ground state.", "The magnetic order is undecided, since the lowest states are too close to rank with confidence."]}, "run_times": {"this_calculation": ["The learned potential PET-OMat, relaxations and nudged elastic bands for a vacancy's hops, then single points of the smaller cell in MACE-MPA-0 (47 atoms, at least 16 paths, minima and saddles relaxed again with 287 atoms): 2.4 h on 16 vCPUs (AMD EPYC)."]}}